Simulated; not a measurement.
{"formula": "BiMg2ScO6", "space_group": "R3", "property": "electronic permittivity and Born charges", "method": {"name": "HSE06 perturbation theory, with the ions held, on the structure from r²SCAN", "program": "dft", "known_error": "In our tests of HSE06 on 19 crystals without moments, the electronic permittivity was typically 2% from the measured one, and at worst 35% too low."}, "notes": ["The indices and the reflectance, at normal incidence, hold well below the gap and above the vibrations, and the polarisability is by Clausius and Mossotti's relation. A single permittivity is a mean over directions, and the single index and the reflectance follow from the mean electronic permittivity. The principal indices are listed lowest first, and the birefringence is their spread.", "Tensors have x along a and y in the plane of a and b, and a Born tensor is that of the atom at its site's listed position, with a row for each direction of the field. An element's sites are numbered in the structure's order.", "The structure's stability wasn't tested in HSE06.", "The values leave out spin–orbit coupling.", "The remaining notes are on the crystal's structure and ground state.", "The gap in r²SCAN is typically 20 to 30% too narrow, by our tests."], "structure": {"cell": {"a": 5.294, "c": 14.24}, "sites": [["Bi", "3a", 0, 0, 0], ["Mg", "3a", 0, 0, 0.2075], ["Mg", "3a", 0, 0, 0.7069], ["Sc", "3a", 0, 0, 0.4955], ["O", "9b", 0.034, 0.6692, 0.7683], ["O", "9b", 0.0336, 0.3659, 0.2687]], "relaxed_in": "r²SCAN", "starting_structure": "a calculated one from the Alexandria database"}, "values": {"electronic_permittivity": 4.06, "refractive_index": 2.01, "principal_refractive_indices": [1.998, 2.023, 2.023], "birefringence": 0.025, "reflectance_below_the_gap": 0.113, "electronic_polarisability_Å3_per_formula_unit": 13.9, "electronic_permittivity_tensor": [[4.09, 0, 0], [0, 4.09, 0], [0, 0, 3.99]], "born_charges_e": [{"site": "Bi", "mean": 4.74, "tensor": [[4.74, -0.49, 0], [0.49, 4.74, 0], [0, 0, 4.76]]}, {"site": "Mg1", "mean": 2.13, "tensor": [[2.05, -0.34, 0], [0.34, 2.05, 0], [0, 0, 2.27]]}, {"site": "Mg2", "mean": 2.04, "tensor": [[2.21, 0.15, 0], [-0.15, 2.21, 0], [0, 0, 1.69]]}, {"site": "Sc", "mean": 4.14, "tensor": [[4.11, 0.88, 0], [-0.88, 4.11, 0], [0, 0, 4.19]]}, {"site": "O1", "mean": -2.19, "tensor": [[-2.41, -0.38, 0.53], [-0.35, -2.03, 0.45], [0.53, 0.6, -2.14]]}, {"site": "O2", "mean": -2.15, "tensor": [[-2.21, -0.26, 0.62], [-0.17, -2.09, 0.18], [0.63, 0.15, -2.16]]}]}, "ground_state": {"method": "r²SCAN", "program": "dft", "energy_above_hull_meV_per_atom": 5, "magnetic_order": "none"}, "run_times": {"this_property": ["HSE06 single point (10 atoms, 50 k-points): 13 s on 16 vCPUs (AMD EPYC).", "HSE06 DFPT permittivity and Born charges with their ground state (10 atoms, 50 k-points, further k-points of its own for the field's response): 31 s on 16 vCPUs (AMD EPYC).", "Together these used 12 vCPU-minutes."]}}